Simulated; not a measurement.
{"formula": "BaIr3Zn2", "space_group": "P6/mmm", "property": "magnetic ground state among collinear orders", "method": {"name": "r²SCAN", "program": "dft", "known_error": "On metals with no moment on V to Ni or in an f shell in our tests, it told rightly whether a magnet has a net moment or is an antiferromagnet in 4 of 7, gave moments to 7 of 18 that have no magnetic order, and made weak magnets' moments several times too large. Its competing phases and elements may have used any of our builds. Put on one zero, their energies agreed within 0.13 meV per atom in nine of ten, but about one magnetic run in fifty ended in another state."}, "notes": ["The moments are spins alone, and a site's is that within a sphere whose radius is about 0.4 of its atom's shortest bond.", "The values with spin–orbit coupling rest on a further run, with no atom moved and the spins started along c. All the others leave it out."], "caution": "Some of these results are doubtful; see the notes after them.", "values": {"magnetic_order": "ferromagnetic", "kind_of_order_is_decided_in_this_method": true, "net_moment_μB_per_formula_unit": 0.77, "magnetisation_T": 0.082, "site_moments_μB": {"Ir": 0.26}, "spin_polarisation_at_fermi_level_percent": -57, "with_spin_orbit": {"sizes_of_spin_moments_μB": {"Ir": 0.0}, "net_spin_moment_μB_per_formula_unit": 0.0}, "without_it_on_the_same_k_points": {"sizes_of_spin_moments_μB": {"Ir": 0.29}, "net_spin_moment_μB_per_formula_unit": 0.87}, "list_of_orders": [{"order": "parallel spins", "energy_meV_per_magnetic_atom": 0}, {"order": "no moments", "energy_meV_per_magnetic_atom": 3.6}]}, "structure": {"cell": {"a": 5.549, "c": 4.071}, "sites": [["Ba", "1a", 0, 0, 0], ["Ir", "3g", 0.5, 0, 0.5], ["Zn", "2c", "1/3", "2/3", 0]], "relaxed_in": "r²SCAN", "starting_structure": "a calculated one from the Alexandria database"}, "ground_state": {"method": "r²SCAN", "program": "dft", "energy_above_hull_meV_per_atom": 86}, "notes_on_the_results": {"notes": ["By their coarse meshes of k-points, the list's energies can be several meV off.", "The polarisation is averaged over about 0.1 eV, and is negative since it favours the minority spin.", "DFT often gives a metal weak moments that the real one lacks, so this one's may not be real.", "This is the lowest state found from seven collinear starts. The list's distances and energies, per Ir, are from rougher runs with fewer k-points, on the structure relaxed from parallel spins. With the full k-points, and relaxed only where that promised a gain, the best other state lies 4.0 meV per Ir higher.", "Its states at the Fermi level have no value with spin–orbit coupling, since the ground state and the further runs with it and without it don't all have the same net moment, which may or may not be the coupling's doing.", "The moments vanish in a run with spin–orbit coupling, so the magnetic order that is given may exist only without it."]}}